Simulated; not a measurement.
{"formula": "Ag3SbSe2S2", "space_group": "C2", "property": "point defect", "of": {"defect": "Se vacancy"}, "method": {"name": "r²SCAN+rVV10 supercell at one k-point, searched from several starting structures in PBEsol, corrected for its size, and set against HSE06's band edges", "program": "VASP 6.6.1, with our DFT code for the band edges and the permittivity, and pydefect 0.10.1 for the correction", "known_error": "Seven anion vacancies' levels were 0.6 eV from measured ones on average; formation energies were 0.5 eV off for Schottky and Frenkel pairs, nearly all in halides, and a like calculation of neutral oxygen vacancies was 0.8 eV off."}, "notes": ["Charges from +2 to 0 were calculated, in a supercell of 48 atoms whose images lie 10.7 Å apart. There, at one mean-value k-point, away from Γ, VASP relaxed five defect structures with PBEsol, and then, with r²SCAN+rVV10, the best at each charge that the defect held. A relaxation stops, often at its first step in the second functional, once it is predicted to gain under 4 meV more in the first or 8 meV in the second, and that gain is counted. One that runs out of steps may have up to 50 meV left. The size correction (after Kumagai and Oba) uses a static permittivity of 10.7 to 14.6 by axis.", "Only the nearest neighbours are listed, so longer bonds may be left out.", "The remaining notes are on the crystal's structure and ground state.", "r²SCAN+rVV10 puts Cu's and Ag's filled d levels too high, so such a compound's gap is typically 0.6 to 1.1 eV too narrow, and can close."], "caution": "Some of these results are doubtful; see the notes after them.", "values": {"host_band_gap_eV": 1.08, "stable_charges": [0], "further_charges_may_be_stable": true, "transition_levels": [], "formation_energy_with_fermi_level_at_valence_band_top_eV": {"0": 0.82}, "formation_energy_with_fermi_level_in_mid_gap_eV": 0.82, "growth_for_these_energies": {"favours_the_defect": "most", "chemical_potentials_from_elements_at_0_K_eV": {"Se": -0.05}, "in_equilibrium_with": ["the phases into which the crystal would decompose, in its place", "solid AgSe₂ (structure by analogy)", "solid Ag₂Se from the Materials Project"]}}, "structure": {"cell": {"a": 12.639, "b": 5.698, "c": 6.149, "beta": 118.61}, "sites": [["Ag", "2a", 0, 0, 0], ["Ag", "4c", 0.2191, 0.3434, 0.2694], ["Sb", "2b", 0, 0.4438, 0.5], ["Se", "4c", 0.1435, 0.169, 0.8354], ["S", "4c", 0.1099, 0.6717, 0.3511]], "relaxed_in": "r²SCAN+rVV10", "starting_structure": "a calculated one from the Open Quantum Materials Database"}, "ground_state": {"method": "r²SCAN+rVV10", "program": "our DFT code", "energy_above_hull_meV_per_atom": 42, "magnetic_order": "none"}, "notes_on_the_results": {"notes": ["Aligned by the mean electrostatic potential, HSE06's valence-band top lies 0.38 eV below r²SCAN+rVV10's, and its conduction-band bottom 0.17 eV above r²SCAN+rVV10's, whose gap is 0.53 eV with the supercell's settings. These values leave out spin–orbit coupling, which hardly changes the ground state's gap. Unless it is said below, a deep level stays put while those edges move, so its depth changes by that edge's shift.", "The defect is neutral at every Fermi level, with no level in the gap.", "At a charge of 0, one Ag atom nearby moves 1.0 Å away from the site, and then has 2 S at 2.42 to 2.45 Å and 1 Se at 2.61 Å, while 2 other Ag atoms move 0.6 to 0.9 Å.", "These energies put the crystal 42 meV per atom above its competing phases of other formulas, so it is taken as level with them, which narrows the chemical potentials' range or fixes them.", "No run was made at a negative charge, since the search stops where PBEsol shows no level of the defect's own for more electrons, so such a state isn't ruled out.", "The remaining notes are on the crystal's structure and ground state.", "The crystal's relaxation moved far from the starting structure."]}, "run_times": {"this_property": ["Our DFT code, r²SCAN single point, 2 runs (8 atoms): 22 s (200 k-points) and 46 s (48 k-points) on 4 vCPUs.", "Our DFT code, r²SCAN single point with band energies (8 atoms, 120 k-points, bands at 172 k-points): 19 s on 16 vCPUs (AMD EPYC).", "Our DFT code, r²SCAN single point with band energies (8 atoms, 120 k-points, bands at 5 k-points): 25 s on 4 vCPUs (AMD EPYC).", "Our DFT code, HSE06 single point with band energies (8 atoms, 75 k-points, bands at 2 k-points): 96 s on 16 vCPUs (AMD EPYC).", "Our DFT code, r²SCAN single point with band energies (8 atoms, 5×5×5 k-mesh, bands at 4 k-points): 16 s on 4 vCPUs (AMD EPYC).", "Our DFT code, r²SCAN DFPT Γ-point phonons, permittivity and Born charges with their ground state (8 atoms, 200 k-points, further k-points of its own for the field's response): 2.3 min on 16 vCPUs (AMD EPYC).", "pydefect, finite-size charge corrections, 3 runs: 2 s each on 4 vCPUs (AMD EPYC), summing to 6 s.", "Its runs, timed or not, include those on the perfect crystal, and any on an element, but not those behind its hull of competing phases."]}}